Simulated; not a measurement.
{"formula": "La5ZnGa2", "space_group": "I4/mcm", "property": "Bader charges", "method": {"name": "r²SCAN, with Bader's analysis of the density", "program": "our DFT code", "known_error": "In our tests on over 100 crystals, our DFT code's and VASP's mean charges of an element differed by 0.01 e in the median, and by about 0.3 e at most, in perchlorates, where our DFT code's match a calculation with all the electrons."}, "notes": ["Sites are numbered by element in the order of the structure's list, and are given only where an element's atoms differ by 0.05 e or more.", "A Bader charge is not an oxidation state: in a salt it's usually smaller, and in an alloy it also counts how the atoms share the space.", "Our own script averages the atoms' charges, and gives any maximum of the density on a bond between two like atoms of a non-metal or metalloid to those atoms.", "Electrons between the atoms, as in an electride, count as an atom's unless the density has a maximum there."], "caution": "The crystal's structure or ground state is in some doubt; see the notes after the results.", "structure": {"cell": {"a": 7.974, "c": 15.076}, "sites": [["La", "4c", 0, 0, 0], ["La", "16l", 0.1765, 0.6765, 0.1502], ["Zn", "4a", 0, 0, 0.25], ["Ga", "8h", 0.3863, 0.8863, 0]], "relaxed_in": "r²SCAN", "starting_structure": "a calculated one from the Alexandria database"}, "values": {"mean_charges_e": {"La": 0.93, "Zn": -1.7, "Ga": -1.47}, "charges_of_unlike_sites_e": {"La1": 1.01, "La2": 0.91}, "mean_basin_volumes_Å3": {"La": 29.2, "Zn": 33.5, "Ga": 30.0}}, "ground_state": {"method": "r²SCAN", "program": "our DFT code", "energy_above_hull_meV_per_atom": 41, "magnetic_order": "ferromagnetic", "kind_of_order_is_decided_in_this_method": false}, "notes_on_the_results": {"notes": ["The remaining notes are on the crystal's structure and ground state.", "Started from a learned potential's guess instead, DFT relaxes the crystal into another form, with space group I4/mcm and 29.32 Å³ per atom, which is 22 meV per atom lower, and which the energy above the hull doesn't count.", "DFT often gives a metal weak moments that the real one lacks, so this one's may not be real."]}, "run_times": {"this_property": ["Our DFT code, r²SCAN single point with Bader charges, 2 runs (16 atoms, 200 k-points, spin-polarised): 78 to 79 s each on 16 vCPUs (AMD EPYC)."]}}